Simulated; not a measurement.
{"material": "amorphous Hf₀.₉Al₀.₁O₁.₉₅ on InAlAs₂", "family": "amorphous insulators on silicon, germanium and other cubic channels", "design": {"channel": "InAlAs2", "host": "Hf", "guest": "Al", "share": 0.1, "nitrogen": 0}, "what": "one periodic stack of amorphous Hf₀.₉Al₀.₁O₁.₉₅ and InAlAs₂(001), with two interfaces", "formula": "Al28Hf40In24As40O98", "method": "A stack is periodic, with two abrupt interfaces on InAlAs₂(001), and has no native oxide, interlayer, hydrogen or fixed charge. Both of the channel's faces end in Al and In. The insulator has just enough extra anions to take the electrons of the faces' cut bonds. The channel is an unstrained, ordered cell of eight atoms, and not a random alloy. The insulator was melted and quenched between the faces by the learned potential PET-MAD, with every mass set to 25 u, under restraints that keep the channel whole, its back bonds free of anions, the anions apart and the film unpolarised. Then r²SCAN relaxed it for up to about eight steps at one k-point, with the channel's inner planes held, and lined up the two sides by the potentials at their atoms. The insulator's edges are medians over 6 cells of the glass alone, which PET-MAD quenched and r²SCAN relaxed. They are from PBE0 with 1/ε∞ of exact exchange, in one snapshot of PET-MAD's zero-point and 300 K vibrations. The channel's edges are HSE06's at r²SCAN's lattice, with the valence edge raised as spin–orbit coupling raises r²SCAN's. The code is our DFT code, but for the channel's lattice and spin–orbit shift and the glass's ε∞, which are VASP's.", "check_against_measurements": {"summary": "This method failed its check, against internal photoemission from one group on 12 channels and photoemission from seven groups on silicon. Between channels, a change in the insulator's conduction edge over the channel's valence edge was 0.68 eV off (root mean square), where 0.5 was allowed and predicting no change gives 0.70. A change of insulator was 0.69 eV off for electrons, against 0.64, and 0.87 for holes, against 0.92. Without silica, both were about twice as far off as predicting no change. Against internal photoemission, the conduction edges of insulators other than silica lay 0.5 eV too low on silicon, on average, and 0.5 eV too high on germanium. Barriers for holes were 0.7 eV too high on average, and Al₂O₃'s and HfO₂'s on silicon 0.9 to 2.3 eV too high. Nine of the alloy channels weren't compared, SiGe among them. The channel's gap, which the barrier for electrons subtracts, is unchecked, as are the density, the permittivity and the bonds.", "properties": {}}, "caveats": ["The potential feels no long-range field, and it sets where the ions near the interface end up, and so the interface's dipole. Melting eight pairs again in r²SCAN moved their mean barriers by up to 0.7 eV, and the standard errors leave that out.", "A stack has a gap if r²SCAN gives it over 0.3 eV at its one k-point. The others are averaged in, and the mean is unsound if they are the majority.", "By our own rule, a cell is partly crystallised if its cations' strongest Bragg peak is over half a perfect crystal's. Glassy ones have 0.15 to 0.4 of it, and some lie between.", "The hybrid's gaps of these glasses can miss those of real films by about 2 eV either way. Silica's is 9.9 eV against a measured 8.9 (Afanas'ev and Stesmans, 2000)."], "this_stack": {"electron_barrier_ev": 2.139, "hole_barrier_ev": 2.569, "r2scan_gap_at_one_k_point_ev": 1.954}, "mean_of_all_stacks": {"electron_barrier_ev": 1.857, "hole_barrier_ev": 2.849, "percent_with_a_gap": 100.0}, "partly_crystallised": false, "strongest_bragg_peak_of_the_cations": 0.278, "mean_atom_of_the_channel_faces": {"bonds_to_insulator_anions": 2.062, "bonds_to_insulator_cations": 0.0, "bonds_along_the_face": 0.0, "share_with_under_four_bonds": 0.0}, "largest_force_left_ev_angstrom": 0.07, "quench_ps": 13.8, "structure_from_learned_potential": {"lattice_angstrom": [[11.771, 0.0, 0.0], [0.0, 11.771, 0.0], [0.0, 0.0, 30.471]], "sites_fractional": [["Al", 0.9967, 0.9816, 0.4818], ["In", 0.2727, 0.2705, 0.4837], ["Al", 0.0062, 0.5141, 0.4771], ["In", 0.2264, 0.714, 0.4798], ["Al", 0.4599, 0.9494, 0.4876], ["In", 0.8065, 0.2869, 0.478], ["Al", 0.4886, 0.4784, 0.4835], ["In", 0.6985, 0.6945, 0.4809], ["As", 0.1172, 0.3703, 0.4348], ["As", 0.3903, 0.1164, 0.4408], ["As", 0.1122, 0.8619, 0.4332], ["As", 0.3823, 0.6087, 0.4341], ["As", 0.6196, 0.3625, 0.4377], ["As", 0.8943, 0.1205, 0.4333], ["As", 0.604, 0.8637, 0.438], ["As", 0.8753, 0.6284, 0.4324], ["Al", 0.0023, 0.2467, 0.3854], ["In", 0.2479, 0.9972, 0.3887], ["Al", 0.9935, 0.7492, 0.3852], ["In", 0.2463, 0.4946, 0.3844], ["Al", 0.5018, 0.2426, 0.3883], ["In", 0.7461, 0.9964, 0.389], ["Al", 0.4928, 0.7438, 0.3867], ["In", 0.7449, 0.4951, 0.3858], ["As", 0.1142, 0.125, 0.338], ["As", 0.3858, 0.375, 0.338], ["As", 0.1142, 0.625, 0.338], ["As", 0.3858, 0.875, 0.338], ["As", 0.6142, 0.125, 0.338], ["As", 0.8858, 0.375, 0.338], ["As", 0.6142, 0.625, 0.338], ["As", 0.8858, 0.875, 0.338], ["Al", 0.0, 0.0, 0.2897], ["In", 0.25, 0.25, 0.2897], ["Al", 0.0, 0.5, 0.2897], ["In", 0.25, 0.75, 0.2897], ["Al", 0.5, 0.0, 0.2897], ["In", 0.75, 0.25, 0.2897], ["Al", 0.5, 0.5, 0.2897], ["In", 0.75, 0.75, 0.2897], ["As", 0.1142, 0.375, 0.2414], ["As", 0.3858, 0.125, 0.2414], ["As", 0.1142, 0.875, 0.2414], ["As", 0.3858, 0.625, 0.2414], ["As", 0.6142, 0.375, 0.2414], ["As", 0.8858, 0.125, 0.2414], ["As", 0.6142, 0.875, 0.2414], ["As", 0.8858, 0.625, 0.2414], ["Al", 0.0, 0.25, 0.1931], ["In", 0.25, 0.0, 0.1931], ["Al", 0.0, 0.75, 0.1931], ["In", 0.25, 0.5, 0.1931], ["Al", 0.5, 0.25, 0.1931], ["In", 0.75, 0.0, 0.1931], ["Al", 0.5, 0.75, 0.1931], ["In", 0.75, 0.5, 0.1931], ["As", 0.1142, 0.125, 0.1449], ["As", 0.3858, 0.375, 0.1449], ["As", 0.1142, 0.625, 0.1449], ["As", 0.3858, 0.875, 0.1449], ["As", 0.6142, 0.125, 0.1449], ["As", 0.8858, 0.375, 0.1449], ["As", 0.6142, 0.625, 0.1449], ["As", 0.8858, 0.875, 0.1449], ["Al", 0.0011, 0.0006, 0.0926], ["In", 0.2528, 0.2441, 0.0997], ["Al", 0.9968, 0.5008, 0.0958], ["In", 0.2464, 0.7508, 0.0975], ["Al", 0.5038, 0.0025, 0.0983], ["In", 0.7549, 0.2447, 0.0921], ["Al", 0.5026, 0.4998, 0.0991], ["In", 0.7551, 0.7454, 0.0973], ["As", 0.1182, 0.3694, 0.0544], ["As", 0.3888, 0.1252, 0.0517], ["As", 0.1136, 0.8658, 0.0441], ["As", 0.3941, 0.6309, 0.0535], ["As", 0.6112, 0.3803, 0.0489], ["As", 0.8917, 0.1232, 0.0373], ["As", 0.6265, 0.8836, 0.0523], ["As", 0.8796, 0.6216, 0.044], ["Al", 0.0218, 0.2634, 0.9941], ["In", 0.2856, 0.9687, 0.0077], ["Al", 0.9935, 0.7438, 0.9923], ["In", 0.2783, 0.4789, 0.0147], ["Al", 0.4785, 0.2706, 0.0029], ["In", 0.7807, 0.9514, 0.9944], ["Al", 0.5051, 0.7635, 0.0074], ["In", 0.707, 0.5308, 0.998], ["Hf", 0.9675, 0.6757, 0.7934], ["O", 0.0853, 0.7718, 0.7599], ["O", 0.4907, 0.7564, 0.8921], ["O", 0.4021, 0.0283, 0.679], ["O", 0.7137, 0.9397, 0.7156], ["Hf", 0.8974, 0.4044, 0.5709], ["O", 0.1299, 0.1801, 0.8416], ["O", 0.3293, 0.2147, 0.9061], ["Hf", 0.8046, 0.6153, 0.689], ["O", 0.7331, 0.802, 0.8611], ["Hf", 0.7451, 0.3221, 0.7712], ["O", 0.6736, 0.6197, 0.7382], ["Hf", 0.7775, 0.5057, 0.8739], ["O", 0.0913, 0.9859, 0.8854], ["O", 0.1944, 0.1059, 0.6436], ["O", 0.8372, 0.7777, 0.775], ["O", 0.3723, 0.5144, 0.8721], ["O", 0.0157, 0.7669, 0.8509], ["O", 0.8925, 0.8944, 0.5041], ["O", 0.3115, 0.2804, 0.7255], ["Hf", 0.8416, 0.1361, 0.5867], ["Hf", 0.1849, 0.1211, 0.9094], ["Al", 0.6738, 0.212, 0.676], ["Hf", 0.9898, 0.0562, 0.8389], ["O", 0.7152, 0.1109, 0.6372], ["O", 0.0997, 0.5996, 0.5058], ["O", 0.9099, 0.0111, 0.7793], ["O", 0.3517, 0.8514, 0.4977], ["O", 0.1402, 0.4848, 0.7064], ["O", 0.1033, 0.1823, 0.9589], ["O", 0.7566, 0.1731, 0.8075], ["O", 0.2852, 0.0126, 0.9415], ["O", 0.4961, 0.7083, 0.5813], ["O", 0.6366, 0.9644, 0.8158], ["O", 0.0119, 0.127, 0.6051], ["Hf", 0.5814, 0.0509, 0.5881], ["O", 0.8634, 0.9756, 0.8747], ["O", 0.747, 0.1907, 0.725], ["Hf", 0.5105, 0.1852, 0.9044], ["O", 0.8355, 0.7691, 0.6644], ["Hf", 0.366, 0.8188, 0.5639], ["O", 0.8642, 0.2856, 0.6202], ["O", 0.5556, 0.0827, 0.7549], ["O", 0.1515, 0.3849, 0.8878], ["O", 0.9641, 0.6112, 0.7251], ["O", 0.2846, 0.7237, 0.818], ["Hf", 0.0499, 0.9425, 0.7425], ["O", 0.4106, 0.8507, 0.9789], ["O", 0.7508, 0.4771, 0.5681], ["O", 0.4959, 0.7582, 0.7016], ["O", 0.6976, 0.3572, 0.6645], ["Hf", 0.3015, 0.434, 0.6954], ["O", 0.3115, 0.3809, 0.6343], ["O", 0.5811, 0.5705, 0.5103], ["O", 0.2542, 0.2298, 0.5525], ["O", 0.6997, 0.8786, 0.9367], ["O", 0.873, 0.2458, 0.5395], ["Hf", 0.0346, 0.3493, 0.8382], ["O", 0.2209, 0.4984, 0.9514], ["O", 0.2534, 0.699, 0.5524], ["O", 0.4912, 0.9561, 0.5452], ["O", 0.7274, 0.7177, 0.5494], ["Hf", 0.624, 0.5765, 0.5769], ["O", 0.8578, 0.9589, 0.5977], ["O", 0.8248, 0.4332, 0.7239], ["O", 0.4462, 0.5281, 0.7922], ["O", 0.1656, 0.8685, 0.6942], ["O", 0.321, 0.3134, 0.8151], ["Hf", 0.4329, 0.1492, 0.7188], ["Hf", 0.4239, 0.6528, 0.8395], ["Al", 0.8517, 0.3731, 0.6683], ["O", 0.9054, 0.4307, 0.5028], ["O", 0.0821, 0.0513, 0.5194], ["Al", 0.5549, 0.3954, 0.6581], ["O", 0.0361, 0.6545, 0.9508], ["O", 0.5816, 0.3487, 0.7747], ["O", 0.4985, 0.1837, 0.8351], ["Hf", 0.0441, 0.1498, 0.6736], ["O", 0.9432, 0.4589, 0.8811], ["O", 0.4004, 0.3897, 0.5167], ["Hf", 0.7, 0.7073, 0.8009], ["Hf", 0.3813, 0.8855, 0.9117], ["O", 0.4953, 0.3503, 0.8909], ["O", 0.3101, 0.6107, 0.717], ["O", 0.7017, 0.0909, 0.5501], ["O", 0.9177, 0.8509, 0.964], ["O", 0.5244, 0.4343, 0.6023], ["O", 0.9464, 0.0111, 0.6866], ["O", 0.9804, 0.3014, 0.6924], ["O", 0.383, 0.3647, 0.9779], ["Hf", 0.2707, 0.9506, 0.6543], ["Hf", 0.7979, 0.9296, 0.6617], ["O", 0.3434, 0.0841, 0.7725], ["O", 0.5265, 0.2466, 0.6764], ["Hf", 0.3916, 0.3242, 0.5808], ["Hf", 0.4699, 0.032, 0.8148], ["Hf", 0.8587, 0.8225, 0.559], ["O", 0.1475, 0.6614, 0.6418], ["O", 0.4769, 0.4777, 0.695], ["Hf", 0.1882, 0.8433, 0.8433], ["O", 0.2465, 0.9504, 0.5849], ["O", 0.1056, 0.3232, 0.7754], ["Hf", 0.1591, 0.0959, 0.5729], ["Hf", 0.8999, 0.8093, 0.8976], ["O", 0.2441, 0.7986, 0.9019], ["O", 0.9291, 0.2131, 0.8645], ["O", 0.5132, 0.0052, 0.8894], ["Hf", 0.4724, 0.3739, 0.824], ["O", 0.6367, 0.9082, 0.626], ["O", 0.0493, 0.4698, 0.5802], ["O", 0.8251, 0.6641, 0.9102], ["O", 0.7227, 0.3597, 0.8494], ["Hf", 0.0553, 0.4935, 0.9315], ["O", 0.3345, 0.9486, 0.8476], ["O", 0.6875, 0.5175, 0.9311], ["O", 0.976, 0.3894, 0.9702], ["O", 0.8216, 0.5899, 0.8175], ["O", 0.1169, 0.9703, 0.802], ["O", 0.5464, 0.1841, 0.9668], ["Hf", 0.2232, 0.2059, 0.7828], ["Hf", 0.9987, 0.4353, 0.7433], ["O", 0.1212, 0.1015, 0.7304], ["Hf", 0.4947, 0.6208, 0.7369], ["O", 0.8721, 0.5092, 0.6454], ["Hf", 0.1504, 0.6673, 0.7052], ["Hf", 0.6494, 0.6987, 0.9137], ["O", 0.6005, 0.6797, 0.9783], ["Hf", 0.3196, 0.393, 0.9119], ["O", 0.4798, 0.1863, 0.5891], ["O", 0.044, 0.521, 0.8006], ["Hf", 0.5454, 0.7725, 0.6421], ["Hf", 0.1096, 0.6249, 0.5787], ["Al", 0.7789, 0.2246, 0.8605], ["O", 0.9026, 0.3532, 0.7943], ["O", 0.6921, 0.1422, 0.8947], ["O", 0.9862, 0.7316, 0.5742], ["O", 0.3854, 0.8389, 0.6304], ["O", 0.6281, 0.6043, 0.856], ["O", 0.5278, 0.7303, 0.7918], ["Hf", 0.6867, 0.9696, 0.8803], ["O", 0.6516, 0.6307, 0.6416], ["Hf", 0.731, 0.0393, 0.7659]]}, "structure_after_r2scan": {"lattice_angstrom": [[11.771, 0.0, 0.0], [0.0, 11.771, 0.0], [0.0, 0.0, 30.471]], "sites_fractional": [["Al", 0.9936, 0.9941, 0.4824], ["In", 0.2762, 0.2777, 0.4839], ["Al", 0.0087, 0.5218, 0.4802], ["In", 0.2262, 0.7297, 0.4819], ["Al", 0.4641, 0.9571, 0.4822], ["In", 0.8046, 0.2996, 0.4779], ["Al", 0.4864, 0.4869, 0.4825], ["In", 0.7004, 0.7034, 0.4801], ["As", 0.1182, 0.3757, 0.4366], ["As", 0.3893, 0.124, 0.4389], ["As", 0.1089, 0.8711, 0.4339], ["As", 0.3777, 0.6184, 0.4349], ["As", 0.6177, 0.3686, 0.4374], ["As", 0.8927, 0.1323, 0.4336], ["As", 0.6064, 0.8665, 0.4346], ["As", 0.8759, 0.6314, 0.4335], ["Al", 0.0052, 0.2512, 0.3856], ["In", 0.2483, 0.9996, 0.3885], ["Al", 0.9952, 0.7517, 0.3858], ["In", 0.248, 0.4973, 0.3852], ["Al", 0.503, 0.2465, 0.3874], ["In", 0.7501, 0.0008, 0.3891], ["Al", 0.4931, 0.7446, 0.3861], ["In", 0.7471, 0.498, 0.3861], ["As", 0.1142, 0.125, 0.338], ["As", 0.3858, 0.375, 0.338], ["As", 0.1142, 0.625, 0.338], ["As", 0.3858, 0.875, 0.338], ["As", 0.6142, 0.125, 0.338], ["As", 0.8858, 0.375, 0.338], ["As", 0.6142, 0.625, 0.338], ["As", 0.8858, 0.875, 0.338], ["Al", 0.0, 0.0, 0.2897], ["In", 0.25, 0.25, 0.2897], ["Al", 0.0, 0.5, 0.2897], ["In", 0.25, 0.75, 0.2897], ["Al", 0.5, 0.0, 0.2897], ["In", 0.75, 0.25, 0.2897], ["Al", 0.5, 0.5, 0.2897], ["In", 0.75, 0.75, 0.2897], ["As", 0.1142, 0.375, 0.2414], ["As", 0.3858, 0.125, 0.2414], ["As", 0.1142, 0.875, 0.2414], ["As", 0.3858, 0.625, 0.2414], ["As", 0.6142, 0.375, 0.2414], ["As", 0.8858, 0.125, 0.2414], ["As", 0.6142, 0.875, 0.2414], ["As", 0.8858, 0.625, 0.2414], ["Al", 0.0, 0.25, 0.1931], ["In", 0.25, 0.0, 0.1931], ["Al", 0.0, 0.75, 0.1931], ["In", 0.25, 0.5, 0.1931], ["Al", 0.5, 0.25, 0.1931], ["In", 0.75, 0.0, 0.1931], ["Al", 0.5, 0.75, 0.1931], ["In", 0.75, 0.5, 0.1931], ["As", 0.1142, 0.125, 0.1449], ["As", 0.3858, 0.375, 0.1449], ["As", 0.1142, 0.625, 0.1449], ["As", 0.3858, 0.875, 0.1449], ["As", 0.6142, 0.125, 0.1449], ["As", 0.8858, 0.375, 0.1449], ["As", 0.6142, 0.625, 0.1449], ["As", 0.8858, 0.875, 0.1449], ["Al", 0.0005, 0.0015, 0.0924], ["In", 0.2515, 0.2456, 0.0997], ["Al", 0.9959, 0.5021, 0.0952], ["In", 0.2457, 0.7516, 0.0973], ["Al", 0.5029, 0.0037, 0.098], ["In", 0.7535, 0.2458, 0.092], ["Al", 0.5023, 0.5006, 0.0982], ["In", 0.7541, 0.7461, 0.0968], ["As", 0.1181, 0.3717, 0.0535], ["As", 0.3883, 0.1279, 0.0512], ["As", 0.1126, 0.8664, 0.0434], ["As", 0.3931, 0.6326, 0.0525], ["As", 0.6112, 0.3821, 0.0471], ["As", 0.8914, 0.1256, 0.0372], ["As", 0.6251, 0.8849, 0.0517], ["As", 0.8787, 0.6232, 0.0423], ["Al", 0.0201, 0.268, 0.9938], ["In", 0.2837, 0.9718, 0.0073], ["Al", 0.9922, 0.7475, 0.991], ["In", 0.277, 0.481, 0.0127], ["Al", 0.4759, 0.2729, 0.0016], ["In", 0.7793, 0.9542, 0.9943], ["Al", 0.5035, 0.7659, 0.0065], ["In", 0.7061, 0.5337, 0.9951], ["Hf", 0.9586, 0.6962, 0.79], ["O", 0.0748, 0.7891, 0.7516], ["O", 0.487, 0.7624, 0.8913], ["O", 0.4075, 0.081, 0.6874], ["O", 0.7167, 0.9642, 0.7087], ["Hf", 0.8873, 0.4238, 0.5739], ["O", 0.1253, 0.1904, 0.8408], ["O", 0.3268, 0.2203, 0.9047], ["Hf", 0.7966, 0.6229, 0.6875], ["O", 0.7268, 0.8107, 0.8607], ["Hf", 0.7363, 0.3325, 0.7679], ["O", 0.6627, 0.6404, 0.7357], ["Hf", 0.7736, 0.5172, 0.8694], ["O", 0.0905, 0.9933, 0.8845], ["O", 0.2012, 0.1313, 0.6433], ["O", 0.8251, 0.8001, 0.7751], ["O", 0.3739, 0.5228, 0.8707], ["O", 0.0111, 0.7814, 0.8481], ["O", 0.8823, 0.9131, 0.5019], ["O", 0.3133, 0.3107, 0.7296], ["Hf", 0.8409, 0.1466, 0.5883], ["Hf", 0.1829, 0.1261, 0.9089], ["Al", 0.6692, 0.2314, 0.6709], ["Hf", 0.9882, 0.064, 0.8372], ["O", 0.7053, 0.1296, 0.6323], ["O", 0.0974, 0.6177, 0.5063], ["O", 0.9145, 0.0275, 0.7777], ["O", 0.3554, 0.8619, 0.4965], ["O", 0.136, 0.4968, 0.7046], ["O", 0.0996, 0.188, 0.9575], ["O", 0.7508, 0.1849, 0.803], ["O", 0.2844, 0.0197, 0.9413], ["O", 0.4793, 0.7265, 0.587], ["O", 0.6424, 0.9709, 0.8151], ["O", 0.0163, 0.1584, 0.605], ["Hf", 0.5823, 0.0456, 0.5884], ["O", 0.862, 0.9833, 0.873], ["O", 0.7412, 0.2071, 0.7206], ["Hf", 0.5073, 0.1926, 0.9038], ["O", 0.852, 0.7748, 0.6708], ["Hf", 0.3669, 0.8503, 0.563], ["O", 0.8631, 0.2985, 0.622], ["O", 0.5602, 0.0873, 0.7567], ["O", 0.1461, 0.394, 0.8855], ["O", 0.957, 0.6207, 0.7246], ["O", 0.278, 0.729, 0.8172], ["Hf", 0.0686, 0.9645, 0.7398], ["O", 0.4104, 0.8556, 0.9783], ["O", 0.749, 0.5071, 0.5649], ["O", 0.4805, 0.779, 0.6953], ["O", 0.6953, 0.3783, 0.6617], ["Hf", 0.3012, 0.4513, 0.6933], ["O", 0.3177, 0.3882, 0.6337], ["O", 0.5728, 0.5846, 0.5092], ["O", 0.258, 0.2383, 0.5525], ["O", 0.7028, 0.8844, 0.9355], ["O", 0.8339, 0.2628, 0.5425], ["Hf", 0.0256, 0.3547, 0.8383], ["O", 0.2181, 0.5017, 0.9496], ["O", 0.2367, 0.7402, 0.5546], ["O", 0.4975, 0.971, 0.538], ["O", 0.7058, 0.7432, 0.5472], ["Hf", 0.6164, 0.5963, 0.5748], ["O", 0.8889, 0.9786, 0.6024], ["O", 0.817, 0.4491, 0.7234], ["O", 0.4534, 0.5389, 0.7903], ["O", 0.1937, 0.9147, 0.696], ["O", 0.3239, 0.3283, 0.8198], ["Hf", 0.4537, 0.1971, 0.7287], ["Hf", 0.4208, 0.6614, 0.8383], ["Al", 0.8496, 0.3856, 0.6691], ["O", 0.9112, 0.4325, 0.5047], ["O", 0.0795, 0.0629, 0.5205], ["Al", 0.5527, 0.4178, 0.6562], ["O", 0.0324, 0.6585, 0.949], ["O", 0.5625, 0.3346, 0.7675], ["O", 0.5029, 0.1918, 0.8351], ["Hf", 0.05, 0.1726, 0.6738], ["O", 0.9341, 0.4632, 0.8806], ["O", 0.4023, 0.3952, 0.5159], ["Hf", 0.6906, 0.7241, 0.7996], ["Hf", 0.3811, 0.8927, 0.9114], ["O", 0.4939, 0.3579, 0.8911], ["O", 0.3038, 0.6267, 0.7148], ["O", 0.7216, 0.0485, 0.5528], ["O", 0.9166, 0.8551, 0.963], ["O", 0.5239, 0.4513, 0.5998], ["O", 0.9616, 0.029, 0.6872], ["O", 0.9784, 0.3188, 0.6939], ["O", 0.3803, 0.3666, 0.9761], ["Hf", 0.2984, 0.9943, 0.6563], ["Hf", 0.8231, 0.9326, 0.6623], ["O", 0.35, 0.1125, 0.7757], ["O", 0.5237, 0.2722, 0.6741], ["Hf", 0.3998, 0.3292, 0.5804], ["Hf", 0.4721, 0.0403, 0.8141], ["Hf", 0.8255, 0.8655, 0.558], ["O", 0.1277, 0.6901, 0.6412], ["O", 0.4743, 0.5012, 0.6926], ["Hf", 0.1881, 0.8522, 0.8438], ["O", 0.2527, 0.9695, 0.5878], ["O", 0.1059, 0.3466, 0.7783], ["Hf", 0.1582, 0.11, 0.5738], ["Hf", 0.8962, 0.8186, 0.8963], ["O", 0.243, 0.8067, 0.9022], ["O", 0.9193, 0.2201, 0.8612], ["O", 0.5125, 0.0119, 0.8887], ["Hf", 0.4761, 0.3851, 0.824], ["O", 0.6808, 0.9013, 0.6195], ["O", 0.0333, 0.5046, 0.5786], ["O", 0.8225, 0.6708, 0.9056], ["O", 0.7082, 0.3721, 0.8425], ["Hf", 0.0518, 0.4977, 0.9303], ["O", 0.3348, 0.9539, 0.8469], ["O", 0.6858, 0.5247, 0.9274], ["O", 0.975, 0.3937, 0.9695], ["O", 0.8139, 0.6055, 0.8135], ["O", 0.1212, 0.9796, 0.8015], ["O", 0.5448, 0.1856, 0.966], ["Hf", 0.2225, 0.2257, 0.7833], ["Hf", 0.9939, 0.451, 0.7447], ["O", 0.1267, 0.1335, 0.732], ["Hf", 0.483, 0.6446, 0.7346], ["O", 0.8688, 0.519, 0.6438], ["Hf", 0.1387, 0.6731, 0.7035], ["Hf", 0.646, 0.7052, 0.9122], ["O", 0.6, 0.6839, 0.977], ["Hf", 0.316, 0.3987, 0.9087], ["O", 0.4936, 0.193, 0.5849], ["O", 0.0334, 0.5431, 0.8001], ["Hf", 0.5561, 0.7952, 0.6402], ["Hf", 0.0843, 0.6637, 0.577], ["Al", 0.7694, 0.2362, 0.856], ["O", 0.8954, 0.3634, 0.7925], ["O", 0.6894, 0.1537, 0.8921], ["O", 0.9509, 0.7587, 0.5705], ["O", 0.4489, 0.9305, 0.6206], ["O", 0.6217, 0.6149, 0.8533], ["O", 0.5166, 0.7491, 0.7898], ["Hf", 0.686, 0.9794, 0.8797], ["O", 0.656, 0.6492, 0.6396], ["Hf", 0.7335, 0.0458, 0.7637]]}, "definitions": "The barrier for holes is the channel's valence edge less the insulator's, and that for electrons is the insulator's conduction edge less the channel's. By our own rule, the glass's valence edge passes over one filled level for every 20 anions, which in oxides usually puts it 0.2 to 0.7 eV under the highest, and with nitrogen can put it further. Its conduction edge passes over up to as many empty levels that are spread over fewer than ten atoms.", "run_times": ["r²SCAN and HSE06 on the channel's crystal in our DFT code (8 atoms): 322 s on 16 vCPUs (Intel Xeon).", "melt, quench and vibrations of the glass with PET-MAD, 6 runs (103 atoms): 2,058 to 2,235 s each on 4 vCPUs (AMD EPYC).", "r²SCAN relaxation of the glass in our DFT code, 6 runs (103 atoms): 117 to 565 s each on 16 vCPUs (AMD EPYC, Intel Xeon).", "levels of the glass in our DFT code, once with HSE06 and twice with dielectric-dependent PBE0, 6 runs (103 atoms): 446 to 1,844 s each on 16 vCPUs (AMD EPYC, Intel Xeon).", "melt and quench of the insulator on the channel with PET-MAD, 10 runs (230 atoms): 615 to 1,079 s each on 16 vCPUs (AMD EPYC, Intel Xeon).", "r²SCAN relaxation of the stack in our DFT code, 10 runs (230 atoms): 261 to 886 s each on 16 vCPUs (AMD EPYC, Intel Xeon)."]}